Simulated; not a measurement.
{"formula": "LaB4", "space_group": "P4/mbm", "property": "relaxed structure and ground state", "method": {"name": "optB86b-vdW", "program": "VASP 6.6.1", "in_general": "The crystal is relaxed with density functional theory in VASP, a plane-wave PAW code, using optB86b-vdW, a nonlocal van der Waals functional, with spin. DFT starts from a learned potential's guess (PET-MAD or PET-OMat) where that lies near the starting structure, and from the starting structure too where the guess goes far. A few collinear magnetic orders are tried wherever a moment survives, and the relaxation keeps the starting symmetry unless such an order lowers it. All this is at 0 K, for perfectly ordered crystals, without zero-point energy, spin–orbit coupling or a Hubbard U. VASP gives the energies, forces and stresses, and our own optimiser moves the atoms and the cell, with the stress corrected for the finite cutoff."}, "structure": {"cell": {"a": 7.302, "c": 4.175}, "sites": [["La", "4g", 0.1839, 0.6839, 0], ["B", "4e", 0, 0, 0.2054], ["B", "4h", 0.4114, 0.9114, 0.5], ["B", "8j", 0.0389, 0.1739, 0.5]], "relaxed_in": "optB86b-vdW", "starting_structure": "a measured one from the Crystallography Open Database", "before_relaxation": {"space_group": "P4/mbm", "cell": {"a": 7.324, "c": 4.181}, "sites": [["La", "4g", 0.1834, 0.6834, 0], ["B", "4e", 0, 0, 0.2088], ["B", "4h", 0.4116, 0.9116, 0.5], ["B", "8j", 0.0394, 0.1743, 0.5]]}}, "values": {"volume_Å3_per_atom": 11.13, "density_g_per_cm3": 5.44, "formation_energy_eV_per_atom": -0.602, "band_gap_eV": 0.0, "magnetic_order": "none"}, "measured": ["Measured at an unlisted temperature: a = 7.324 Å and c = 4.181 Å (Kato et al., Acta Crystallographica B, 1974; COD 2105437). The relaxed volume is 0.7% smaller. In the measured cell, the relaxed fractional coordinates put every atom within 0.02 Å of its measured place."], "notes_on_the_results": {"notes": ["Relaxed LaB₄: space group P4/mbm, 20 atoms in the primitive cell, 11.13 Å³ per atom, 5.44 g/cm³", "Neighbours: La has 18 B at 2.80 to 3.14 Å and 5 La (4 at 3.78 and 1 at 3.80 Å). B1 has 5 B (1 at 1.71 and 4 at 1.79 Å) and 4 La at 2.80 Å. B2 has 3 B (2 at 1.77 and 1 at 1.83 Å) and 6 La (4 at 2.97 and 2 at 3.14 Å). B3 has 5 B (1 at 1.77, 2 at 1.79 and 2 at 1.84 Å) and 4 La (2 at 2.84 and 2 at 2.91 Å).", "Formation energy: −0.602 eV per atom, from double hcp La (space group P6_3/mmc) and α-rhombohedral B (space group R-3m).", "Magnetism: no moments survive from a start with parallel spins.", "Band gap (optB86b-vdW): none, as the valence and conduction bands overlap, by at least 0.62 eV. The density of states at the Fermi level, averaged over about 0.1 eV, is 0.12 per eV per atom."]}, "run_times": {"this_calculation": ["VASP, optB86b-vdW single point, 2 runs (20 atoms): 61 s (24 k-points, spin-polarised, light settings) and 76 s (192 k-points) on 32 vCPUs.", "The learned potential PET-OMat, finite-difference Hessian to precondition DFT's relaxation (20 atoms): 13 s on 4 vCPUs (AMD EPYC).", "VASP, optB86b-vdW relaxation (20 atoms, 80 k-points, 4 steps): 3.6 min on 32 vCPUs (AMD EPYC).", "VASP, optB86b-vdW single point with band energies (20 atoms, 192 k-points, bands at 302 k-points): 5.4 min on 32 vCPUs (AMD EPYC).", "Together these used 6.1 vCPU-hours."]}}